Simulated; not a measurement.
{"formula": "Pb3As2Se6", "space_group": "P-3", "property": "relaxed structure and formation energy", "method": {"name": "r²SCAN+rVV10", "program": "dft"}, "notes": ["A learned potential took the relaxation's first steps, and DFT finished it. No distortion of lower symmetry was looked for, except any that an order of spins or orbitals brings, so the crystal may be unstable against one.", "The values with spin–orbit coupling rest on a further run, with no atom moved. All the others leave it out. In our tests on four compounds of Pb, formation energies lay 0.12 eV per atom below measured enthalpies on average without the coupling, and 0.03 below with it.", "The hull is built from a list of measured and predicted phases of these elements, in the same method. Most of those were relaxed by a learned potential and then loosely by DFT, which in a few left the potential's cell as it was.", "Without spin–orbit coupling, which lowers free atoms of Tl, Pb, Bi and Po, the cohesive energy is too high.", "A label such as Pb1 counts that element's sites, in the structure's order.", "The formation energy is relative to fcc Pb, grey As and trigonal Se.", "Our list of phases has no other structure of this formula, so none was compared.", "Without spin–orbit coupling, the gap in r²SCAN+rVV10 of a compound of Pb, Bi or Po can be far wider than the real one, as it is in PbTe and Bi₂Te₃.", "With spin–orbit coupling a gap in r²SCAN+rVV10 is usually too narrow, so it needn't be nearer the real one than the gap without."], "values": {"formation_energy_eV_per_atom": -0.379, "energy_above_hull_meV_per_atom": 48, "cohesive_energy_eV_per_atom": 3.26, "band_gap_eV": 0.82, "gap_is_direct": false, "least_direct_gap_eV": 1.28, "density_g_per_cm3": 6.44, "volume_Å3_per_atom": 29.18, "magnetic_order": "none", "formation_energy_with_spin_orbit_eV_per_atom": -0.318, "band_gap_with_spin_orbit_eV": 0.6, "least_direct_gap_with_spin_orbit_eV": 0.93, "dimensions_of_bonding": 3, "is_polar": false, "nearest_neighbours_Å": {"As–Se": 2.41, "Pb–Se": 3.03}, "neighbours": {"Pb1": "6 Se at 3.03 Å [PbSe₆ octahedron, angles 86 to 94°]", "Pb2": "6 Se (3 at 3.09 and 3 at 3.13 Å) and 1 As at 3.32 Å [1 more As at 3.56 Å]", "As": "3 Se at 2.41 Å and 1 Pb at 3.32 Å", "Se": "1 As at 2.41 Å and 3 Pb (1 at 3.03, 1 at 3.09 and 1 at 3.13 Å)"}, "lowest_mixture_of_other_formulas": [{"formula": "PbSe", "space_group": "Fm-3m", "share_of_atoms": 0.545, "formation_energy_eV_per_atom": -0.669, "structure_is_from": "the Materials Project"}, {"formula": "As2Se3", "space_group": "P2_1/c", "share_of_atoms": 0.455, "formation_energy_eV_per_atom": -0.137, "structure_is_from": "the Materials Project"}], "energy_above_that_mixture_meV_per_atom": 48}, "structure": {"cell": {"a": 7.339, "c": 6.88}, "sites": [["Pb", "1a", 0, 0, 0], ["Pb", "2d", "1/3", "2/3", 0.3863], ["As", "2d", "1/3", "2/3", 0.9032], ["Se", "6g", 0.0856, 0.3581, 0.7266]], "relaxed_in": "r²SCAN+rVV10", "before_relaxation": {"source": "a calculated one from the Alexandria database", "space_group": "P-3", "cell": {"a": 7.453, "c": 7.006}, "sites": [["Pb", "1a", 0, 0, 0], ["Pb", "2d", "1/3", "2/3", 0.3974], ["As", "2d", "1/3", "2/3", 0.9075], ["Se", "6g", 0.0808, 0.3609, 0.7317]]}}, "notes_on_the_results": {"notes": ["Through its 6 Se, Pb1 shares corners with 12 Pb (Pb–Se–Pb 110 to 152°) and 6 As. Through its 6 Se, Pb2 shares a face with 1 As, edges with 3 Pb, and corners with 6 Pb (Pb–Se–Pb 110 to 152°) and 3 As. Through its 3 Se, As shares a face with 1 Pb, and corners with 6 Pb.", "No moments survive from a start with parallel spins.", "The band gap is indirect, from Γ to a point near k = (0.2, −0.02, 0.31). The least direct gap lies at Γ. Here k is in the reciprocal axes of the conventional cell."], "on_the_method": {"known_error": "On compounds with a large volume per atom in our tests, it missed measured formation enthalpies by 0.06 eV per atom and volumes by 1.7% on average. Its competing phases and elements may have used any of our builds. Put on one zero, their energies agreed within 0.13 meV per atom in nine of ten, but about one magnetic run in fifty ended in another state."}}, "run_times": {"relaxation_and_ground_state": ["The learned potential PET-MAD, first guess at the structure, which DFT may not use (11 atoms): 11 s on 4 vCPUs (AMD EPYC).", "r²SCAN+rVV10 single point, 2 runs (11 atoms): 6 s (4×4×4 k-mesh) and 7 s (36 k-points, spin-polarised) on 4 vCPUs (AMD EPYC).", "r²SCAN+rVV10 relaxation, 2 runs (11 atoms): 5 s (150 k-points, 2 steps) and 7 s (80 k-points, 7 steps) on 16 vCPUs (AMD EPYC).", "r²SCAN+rVV10 single point with band energies, 4 runs (11 atoms, 81 k-points): from 3 s (bands at 21 k-points) to 6 s (bands at 91 k-points) on 16 vCPUs (AMD EPYC), summing to 17 s.", "r²SCAN+rVV10+SOC single point with band energies, 2 runs (11 atoms, 4×4×4 k-mesh): 6 s (bands at 11 k-points) and 8 s (with a search for the band edges over many further k-points) on 16 vCPUs (AMD EPYC).", "Together these used 13 vCPU-minutes."]}}